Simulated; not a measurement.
{"material": "amorphous Zn₇₀Ga₁₅Si₁₅ oxide", "family": "amorphous oxide semiconductors", "design": {"base": "Zn", "second": "Ga", "second_percent": 15, "third": "Si", "third_percent": 15, "fourth": null, "fourth_percent": 0}, "nominal_atomic_percent": {"Ga": 6.74, "O": 55.06, "Si": 6.74, "Zn": 31.46}, "method": "One cell of this glass, which learned potentials quenched from the melt and DFT then relaxed. One cell's values scatter about the glass's. Springs kept the hot anions from pairing. So fast a quench leaves more disorder than a real glass has, and the composition may really crystallise or unmix. VASP then calculated the cells in r²SCAN+rVV10 at one k-point, without spin. A cell counts as relaxed if no force is over 0.15 eV/Å. A learned potential proposes how the ions follow a strain or a field, and directions in which it slides are pinned. That can leave one cell's modulus a fifth too high. The moduli are Voigt's averages, an upper bound. Neighbours are counted within 1.32 times the cation's usual distance to its three nearest anions, and their means are over the cations. The mean bond length averages each kind of bond's median. The formation energy is from the elements' crystals and molecules, whose runs had their own cutoff and k-meshes, with no correction. The electrons' responses are plain r²SCAN's. ε∞ is from our DFT code, by perturbation theory on a 3×3×3 mesh, with the cells as VASP had relaxed them. The ions' part of κ is VASP's, with Born charges from a finite field at one k-point. The spectrum is VASP's, of independent electrons on a 3×3×3 mesh, with the empty bands raised by HSE06's shift. Tauc's line is fitted where α is 30,000 to 200,000 per cm, and no gap is given where it ends well below the cells' lowest transitions. The index is at 633 nm, from our DFT code's ε∞, with that spectrum's dispersion.", "check_against_measurements": {"summary": "Against measurements on dense films and bulk glasses of oxides and oxynitrides, this method's mean error, and its root-mean-square error in a change, were: density 1% low and 5% (45 cases); Young's modulus 18% low and 21% (29 cases); index 1% high and 3% (34 cases); dielectric constant κ 3% low and 37% (76 cases); Tauc gap 13% low and 23% (31 cases, and 1 with no value). Over amorphous materials of all sorts, they were 1% high and 2% for 50 bond lengths, and 1% high and 13% for 53 coordination numbers. No formation energy or thermal conductivity was compared. Those cases had ε∞ from VASP's finite field at one k-point, so the index and κ with our DFT code's ε∞ haven't been compared with measurements.", "properties": {"density": {"bar": "met", "least_change_taken_as_resolved": "12%"}, "Young's modulus": {"bar": "missed, with an error in a change of 21% (23% among films), against a bar of 11% and 64% for predicting no change", "least_change_taken_as_resolved": "26%"}, "refractive index": {"bar": "missed, with an error in a change of 4.1% among films, against a bar of 3.5% and 19% for predicting no change", "least_change_taken_as_resolved": "7%"}, "dielectric constant κ": {"bar": "missed, with an error in a change of 37% (45% among films), against a bar of 15% and 90% for predicting no change", "least_change_taken_as_resolved": "57%"}, "mean bond length": {"bar": "missed, with an error in a change of 2.7% among films, against a bar of 2% and 22% for predicting no change", "least_change_taken_as_resolved": "4%"}, "mean coordination number": {"bar": "missed, with an error in a change of 13% (15% among films), against a bar of 10% and 69% for predicting no change", "least_change_taken_as_resolved": "17%"}}}, "atoms_in_the_cell": {"Ga": 6, "O": 54, "Si": 7, "Zn": 31}, "density_g_per_cm3": 4.653, "youngs_modulus_gpa": 79.084, "mean_coordination": 4.0, "mean_bond_length_angstrom": 1.903, "formation_energy_ev_per_atom": -1.921, "static_dielectric_constant": 9.833, "refractive_index": 1.87, "bulk_modulus_gpa": 68.247, "shear_modulus_gpa": 30.257, "electronic_dielectric_constant": 3.381, "hse06_gap_between_levels_at_gamma_ev": 2.94, "failures": [], "structure_from_the_learned_potential": {"cubic_cell_side_angstrom": 10.83, "positions_angstrom": {"Ga": [[2.496, 8.706, 8.422], [0.737, 5.884, 3.859], [5.344, 10.392, 3.744], [2.347, 6.65, 5.886], [5.893, 8.349, 9.069], [7.077, 2.661, 7.548]], "O": [[6.2, 0.218, 5.259], [1.657, 7.373, 7.444], [3.343, 2.393, 6.404], [9.771, 3.635, 4.21], [8.212, 7.599, 1.289], [9.82, 6.356, 3.535], [0.947, 10.585, 0.159], [1.812, 10.338, 7.881], [5.872, 8.461, 0.05], [8.734, 3.233, 7.181], [2.327, 2.653, 9.247], [7.343, 5.398, 5.184], [4.111, 3.931, 3.847], [1.245, 2.313, 4.183], [4.264, 8.377, 8.192], [3.305, 4.949, 8.385], [10.432, 7.267, 9.733], [7.041, 8.063, 5.48], [7.178, 9.268, 8.207], [5.081, 6.627, 2.873], [9.542, 9.089, 3.879], [0.651, 4.538, 8.281], [1.797, 4.865, 10.641], [4.127, 1.026, 3.639], [5.821, 3.479, 8.794], [2.444, 2.186, 1.545], [6.112, 10.211, 2.11], [1.722, 5.233, 2.458], [8.929, 10.374, 0.112], [4.159, 6.312, 5.855], [5.919, 3.089, 6.143], [2.21, 8.355, 10.22], [1.114, 10.259, 3.544], [0.353, 1.463, 7.261], [9.999, 10.184, 8.435], [2.992, 9.545, 1.651], [6.997, 1.226, 8.674], [6.379, 5.227, 0.535], [9.792, 4.775, 1.073], [1.719, 7.424, 4.319], [10.142, 2.618, 10.155], [7.027, 3.989, 2.783], [6.26, 6.574, 8.39], [10.536, 2.273, 2.054], [7.856, 3.01, 0.474], [0.68, 8.139, 1.356], [1.402, 5.09, 5.42], [10.804, 9.969, 5.952], [4.278, 0.425, 10.222], [8.662, 4.887, 9.621], [9.836, 0.895, 4.197], [4.301, 9.05, 4.385], [5.383, 2.76, 0.949], [9.382, 6.414, 6.583]], "Si": [[10.544, 10.267, 4.375], [2.012, 4.269, 9.136], [9.173, 3.784, 10.735], [0.251, 10.685, 7.371], [10.524, 2.292, 3.701], [6.614, 3.766, 1.242], [1.723, 9.249, 0.696]], "Zn": [[6.687, 5.036, 9.462], [5.355, 7.421, 4.641], [7.543, 9.48, 1.113], [5.939, 4.349, 4.503], [2.197, 0.961, 3.1], [9.84, 7.956, 2.34], [4.719, 9.965, 0.745], [10.32, 2.946, 8.18], [10.191, 1.012, 0.604], [4.189, 2.583, 2.42], [10.26, 9.164, 10.067], [4.434, 3.667, 7.419], [4.371, 6.448, 7.756], [6.748, 9.727, 6.427], [10.747, 6.39, 7.926], [1.134, 3.678, 1.412], [2.607, 8.925, 3.555], [7.335, 6.545, 6.767], [8.908, 7.524, 4.986], [8.197, 10.698, 9.064], [8.984, 4.537, 5.813], [9.013, 6.455, 10.793], [2.488, 3.534, 5.018], [1.122, 6.617, 0.07], [5.61, 1.802, 9.962], [8.814, 4.762, 2.911], [2.278, 1.504, 7.658], [3.554, 5.578, 2.863], [4.862, 1.607, 5.431], [6.195, 6.991, 1.392], [2.694, 1.347, 10.695]]}}, "structure_relaxed_by_dft": {"cubic_cell_side_angstrom": 10.775, "positions_angstrom": {"Ga": [[2.527, 8.683, 8.377], [0.703, 5.853, 3.847], [5.336, 10.344, 3.757], [2.338, 6.593, 5.874], [5.915, 8.31, 9.038], [7.023, 2.638, 7.466]], "O": [[6.182, 0.253, 5.272], [1.673, 7.333, 7.434], [3.324, 2.389, 6.364], [9.74, 3.653, 4.179], [8.172, 7.539, 1.276], [9.745, 6.346, 3.495], [1.02, 10.601, 0.165], [1.826, 10.291, 7.805], [5.847, 8.42, 0.076], [8.686, 3.212, 7.12], [2.328, 2.628, 9.207], [7.334, 5.428, 5.115], [4.061, 3.938, 3.811], [1.229, 2.282, 4.177], [4.3, 8.372, 8.123], [3.303, 4.936, 8.347], [10.392, 7.176, 9.706], [6.988, 8.051, 5.485], [7.24, 9.19, 8.193], [5.065, 6.583, 2.878], [9.42, 9.067, 3.835], [0.661, 4.505, 8.233], [1.811, 4.836, 10.597], [4.102, 1.017, 3.601], [5.773, 3.444, 8.722], [2.415, 2.181, 1.536], [6.104, 10.18, 2.12], [1.678, 5.26, 2.407], [8.907, 10.295, 0.126], [4.152, 6.223, 5.838], [5.891, 3.129, 6.06], [2.227, 8.33, 10.175], [1.065, 10.2, 3.52], [0.345, 1.449, 7.187], [9.984, 10.128, 8.427], [2.994, 9.497, 1.681], [6.92, 1.176, 8.565], [6.368, 5.178, 0.539], [9.754, 4.724, 1.067], [1.709, 7.383, 4.311], [10.112, 2.564, 10.09], [6.982, 3.926, 2.776], [6.249, 6.528, 8.367], [10.462, 2.241, 2.049], [7.824, 2.947, 0.471], [0.659, 8.151, 1.324], [1.358, 5.053, 5.412], [10.712, 9.877, 5.925], [4.214, 0.398, 10.148], [8.626, 4.817, 9.554], [9.743, 0.906, 4.218], [4.275, 9.013, 4.423], [5.34, 2.72, 0.919], [9.35, 6.394, 6.549]], "Si": [[10.441, 10.214, 4.356], [2.021, 4.24, 9.093], [9.139, 3.724, 10.675], [0.258, 10.618, 7.32], [10.453, 2.282, 3.693], [6.577, 3.704, 1.231], [1.74, 9.233, 0.697]], "Zn": [[6.651, 4.975, 9.41], [5.329, 7.381, 4.651], [7.499, 9.421, 1.11], [5.892, 4.395, 4.449], [2.174, 0.946, 3.075], [9.793, 7.947, 2.315], [4.707, 9.951, 0.761], [10.274, 2.924, 8.112], [10.157, 0.983, 0.606], [4.142, 2.593, 2.389], [10.156, 9.038, 10.01], [4.411, 3.698, 7.322], [4.358, 6.436, 7.744], [6.731, 9.711, 6.443], [10.708, 6.35, 7.89], [1.109, 3.664, 1.397], [2.588, 8.896, 3.579], [7.329, 6.527, 6.762], [8.806, 7.47, 4.923], [8.196, 10.691, 9.021], [8.965, 4.534, 5.778], [8.953, 6.374, 10.743], [2.459, 3.515, 4.991], [1.146, 6.58, 0.109], [5.512, 1.782, 9.859], [8.732, 4.758, 2.895], [2.28, 1.495, 7.622], [3.504, 5.582, 2.841], [4.828, 1.635, 5.372], [6.172, 6.94, 1.4], [2.594, 1.283, 10.642]]}}, "run_times": ["r²SCAN response to a field in our DFT code, 4 runs (98 to 102 atoms): 24 to 27 s each on one H100."]}